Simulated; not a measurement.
{"formula": "Ni3Pd4", "space_group": "C2/m", "property": "magnetocrystalline anisotropy and orbital moments", "method": {"name": "r²SCAN with spin–orbit coupling, in the projected form, by second variation, summed by tetrahedra, without the spins' canting", "program": "dft", "known_error": "On 20 ferromagnetic metals in our tests, given their measured structures and orders, it had the measured easy direction for 16 and the anisotropy constant within a factor of two for 10, but another order can reverse its sign. r²SCAN has no unique form for spins that can tilt. On 60 random magnets with small cells, in the DFT code but with smearing, older PAW data and coarser k-meshes, the spin–orbit part in its multicollinear form, which we trust less, differed from the projected form's by a median of 21%, and had the other sign for 6."}, "notes": ["The anisotropy field is 2K/M, the magnetic hardness is √(K/μ₀M²), and the bound on the energy product is for a coercivity as large as that field.", "The anisotropy is for 0 K, and includes the dipolar energy. We haven't tested the orbital moments against measurements.", "An element's sites are numbered as they come in the structure.", "The remaining notes are on the crystal's structure and ground state.", "r²SCAN can give a metal moments that are too large, or that the real one lacks, and can choose the wrong order."], "values": {"anisotropy_constant_MJ_per_m3": 0.18, "anisotropy_energy_meV_per_magnetic_atom": 0.035, "easy_axis": "b", "hard_axis": "[104]", "direction_is_clear_of_the_k_point_error": true, "anisotropy_field_T": 0.93, "magnetic_hardness_parameter": 0.98, "bound_on_the_energy_product_kJ_per_m3": 47, "spin_magnetisation_T": 0.49, "orbital_moments_μB": {"spins along b": {"Ni1": 0.079, "Ni2": 0.073, "Pd1": 0.026, "Pd2": 0.029}, "spins along [3 0 −1]": {"Ni1": 0.073, "Ni2": 0.076, "Pd1": 0.022, "Pd2": 0.027}}}, "structure": {"cell": {"a": 8.464, "b": 3.728, "c": 5.945, "beta": 96.79}, "sites": [["Ni", "2a", 0, 0, 0], ["Ni", "4i", 0.1398, 0, 0.429], ["Pd", "4i", 0.2907, 0, 0.8502], ["Pd", "4i", 0.4245, 0, 0.2937]], "relaxed_in": "r²SCAN", "starting_structure": "a calculated one from the Alexandria database"}, "ground_state": {"method": "r²SCAN", "program": "dft", "energy_above_hull_meV_per_atom": 50, "magnetic_order": "ferromagnetic"}, "notes_on_the_results": {"notes": ["Spin–orbit coupling is added to the collinear state by second variation. In r²SCAN the spin moments within atomic spheres are Ni1 1.08, Ni2 1.03, Pd1 0.26, Pd2 0.27 μB.", "The easiest direction is b. Spins along [3 0 −1] cost 0.0348 meV per magnetic atom more, and along [104], the hardest, 0.1338. The barrier between the first two is K = 0.180 MJ/m³, to within about 0.021 from the k-points and how they are summed.", "In meV per magnetic atom, the energy along [3 0 −1] less that along b is made of +0.0394 from spin–orbit coupling in second variation with smearing, −0.0041 from removing the smearing and −0.0005 from the dipolar fields between the atoms (without a sample's shape). Half the change in each element's spin–orbit energy is Ni +0.0617, Pd −0.0258. That splits what two elements cause together equally between them, and would add up to the first part if second order were exact.", "Orbital moments are means over a site's atoms, projected on orthogonalised (Löwdin) atomic orbitals, in second variation, and positive where parallel to the atom's spin.", "The dipolar part is summed over the spin density of the run without spin–orbit coupling. It leaves out each atom's field on itself, taking an atom to be all the points that lie nearest to it.", "In its projected form, r²SCAN sees the spin density only along the direction that is being tested, so a tilt of the spins away from that direction has no exchange field. Symmetry lets the spins cant when they lie along some of these directions. The projected form leaves out the energy of that canting, which can exceed the whole anisotropy, and reverse its sign.", "By the DFT code's own check, the state without spin–orbit coupling may be unstable. No lower one was sought, and it could have another anisotropy.", "The finest k-mesh has 12,960 points. The directions' energies are summed on it by tetrahedra, which have no smearing but converge more slowly with the k-mesh. The density, the spin and orbital moments and the elements' shares have a Gaussian smearing of 0.1 eV. The PAW data and the cutoff, of 528 eV, are the defaults of the DFT code."]}, "run_times": {"this_property": ["r²SCAN single point (7 atoms, 480 k-points, spin-polarised): 60 s on 8 vCPUs (Intel Xeon).", "NumPy and SciPy, dipolar sum over the spin density: 5 s on 8 vCPUs (Intel Xeon).", "r²SCAN single point with force-theorem magnetic anisotropy, continued from the converged state, 2 runs (7 atoms, 480 k-points, spin-polarised): 7.5 min (3,840-point k-mesh for the non-self-consistent bands) and 14 min (12,960-point k-mesh for the non-self-consistent bands) on 8 vCPUs (Intel Xeon).", "Together these used 3.0 vCPU-hours."]}}